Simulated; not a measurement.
{"material": "amorphous Hf₇₅Zr₁₇Si₈ oxide", "family": "amorphous high-κ oxides", "design": {"base": "Hf", "second": "Si", "second_percent": 8, "third": "Zr", "third_percent": 17, "fourth": null, "fourth_percent": 0, "nitrogen": 0}, "nominal_atomic_percent": {"Hf": 25.0, "O": 66.67, "Si": 2.67, "Zr": 5.67}, "method": "One cell of this glass, which learned potentials quenched from the melt and DFT then relaxed. One cell's values scatter about the glass's. Springs kept the hot anions from pairing. So fast a quench leaves more disorder than a real glass has, and the composition may really crystallise or unmix. VASP then calculated the cells in r²SCAN+rVV10 at one k-point, without spin. A cell counts as relaxed if no force is over 0.15 eV/Å. A learned potential proposes how the ions follow a strain or a field, and directions in which it slides are pinned. That can leave one cell's modulus a fifth too high. The moduli are Voigt's averages, an upper bound. Neighbours are counted within 1.32 times the cation's usual distance to its three nearest anions, and their means are over the cations. The mean bond length averages each kind of bond's median. The formation energy is from the elements' crystals and molecules, whose runs had their own cutoff and k-meshes, with no correction. The electrons' responses are plain r²SCAN's. The spectrum is of independent electrons on a finer mesh, with the empty bands raised by HSE06's shift. Tauc's line is fitted where α is 30,000 to 200,000 per cm, and no gap is given where it ends well below the cells' lowest transitions. The index is at 633 nm, from ε∞ in a finite field, with that spectrum's dispersion.", "check_against_measurements": {"summary": "Against measurements on dense films and bulk glasses of oxides and oxynitrides, this method's mean error, and its root-mean-square error in a change, were: density 1% low and 5% (45 cases); Young's modulus 18% low and 21% (29 cases); index 1% high and 3% (34 cases); dielectric constant κ 3% low and 37% (76 cases); Tauc gap 13% low and 23% (31 cases, and 1 with no value). Over amorphous materials of all sorts, they were 1% high and 2% for 50 bond lengths, and 1% high and 13% for 53 coordination numbers. No formation energy or thermal conductivity was compared.", "properties": {"density": {"bar": "met", "least_change_taken_as_resolved": "12%"}, "Young's modulus": {"bar": "missed, with an error in a change of 21% (23% among films), against a bar of 11% and 64% for predicting no change", "least_change_taken_as_resolved": "26%"}, "refractive index": {"bar": "missed, with an error in a change of 4.1% among films, against a bar of 3.5% and 19% for predicting no change", "least_change_taken_as_resolved": "7%"}, "dielectric constant κ": {"bar": "missed, with an error in a change of 37% (45% among films), against a bar of 15% and 90% for predicting no change", "least_change_taken_as_resolved": "57%"}, "Tauc gap": {"bar": "missed, with an error in a change of 23%, against a bar of 9% and 39% for predicting no change", "least_change_taken_as_resolved": "26%"}, "mean bond length": {"bar": "missed, with an error in a change of 2.7% among films, against a bar of 2% and 22% for predicting no change", "least_change_taken_as_resolved": "4%"}, "mean coordination number": {"bar": "missed, with an error in a change of 13% (15% among films), against a bar of 10% and 69% for predicting no change", "least_change_taken_as_resolved": "17%"}}}, "atoms_in_the_cell": {"Hf": 25, "O": 66, "Si": 3, "Zr": 5}, "density_g_per_cm3": 8.233, "youngs_modulus_gpa": 128.42, "mean_coordination": 6.03, "mean_bond_length_angstrom": 2.075, "formation_energy_ev_per_atom": -3.666, "static_dielectric_constant": 18.284, "refractive_index": 2.057, "tauc_gap_ev": 5.688, "bulk_modulus_gpa": 112.026, "shear_modulus_gpa": 49.055, "electronic_dielectric_constant": 4.113, "hse06_gap_between_levels_at_gamma_ev": 5.351, "failures": [], "structure_from_the_learned_potential": {"cubic_cell_side_angstrom": 10.72, "positions_angstrom": {"Hf": [[9.779, 3.1, 2.025], [7.847, 10.205, 9.306], [9.465, 0.764, 6.822], [9.541, 8.031, 6.578], [3.929, 4.811, 6.629], [4.373, 4.606, 2.845], [1.983, 1.538, 7.657], [4.815, 4.52, 10.357], [9.409, 0.22, 3.259], [4.239, 1.371, 3.575], [9.023, 3.498, 9.427], [4.528, 10.202, 7.922], [7.088, 9.026, 1.771], [9.555, 7.079, 2.861], [6.29, 7.098, 8.436], [6.956, 1.62, 1.597], [7.035, 2.92, 4.883], [10.674, 0.825, 10.238], [7.639, 5.352, 0.851], [6.772, 6.594, 5.193], [3.69, 8.563, 10.674], [1.74, 10.043, 5.286], [3.589, 1.598, 0.245], [6.443, 10.098, 4.905], [1.429, 5.629, 1.533]], "O": [[8.651, 9.716, 7.472], [4.02, 1.479, 7.82], [6.43, 8.257, 3.786], [10.328, 3.732, 8.0], [8.035, 7.263, 1.344], [2.632, 0.969, 2.097], [1.959, 1.778, 9.709], [7.703, 8.143, 9.513], [0.507, 1.432, 5.979], [1.989, 7.95, 9.727], [9.656, 9.632, 10.13], [2.63, 1.063, 4.827], [3.18, 6.257, 2.276], [9.041, 5.456, 10.123], [3.489, 3.745, 1.018], [0.288, 0.54, 8.273], [5.22, 8.236, 1.379], [10.248, 7.113, 8.238], [5.303, 6.308, 6.766], [10.718, 1.823, 3.352], [2.542, 8.159, 4.679], [8.457, 0.015, 5.062], [7.902, 3.283, 0.737], [5.002, 6.161, 4.065], [7.91, 2.143, 6.543], [2.185, 3.414, 6.713], [5.01, 1.047, 1.68], [0.507, 6.908, 5.957], [0.013, 7.082, 1.098], [5.395, 3.514, 6.143], [0.83, 10.074, 3.332], [6.368, 5.823, 9.912], [3.788, 6.336, 10.136], [6.974, 10.505, 0.405], [3.81, 10.455, 10.055], [4.495, 9.956, 3.88], [5.763, 5.011, 1.459], [8.211, 2.301, 3.29], [9.092, 9.058, 2.581], [0.872, 4.009, 2.463], [1.368, 5.399, 10.248], [2.407, 5.905, 7.854], [1.024, 10.362, 0.665], [8.787, 7.311, 4.734], [6.292, 0.455, 8.345], [0.059, 4.199, 5.224], [5.608, 9.261, 6.486], [7.413, 4.845, 4.791], [9.166, 1.019, 1.379], [10.431, 2.817, 0.113], [7.69, 7.127, 6.973], [4.408, 4.131, 8.436], [7.149, 10.713, 2.923], [5.717, 2.943, 3.144], [9.064, 5.103, 2.352], [4.953, 8.483, 9.013], [2.621, 10.229, 7.104], [0.774, 6.633, 3.409], [8.817, 1.339, 9.127], [7.206, 3.702, 8.72], [5.287, 2.473, 10.217], [3.267, 3.246, 3.838], [10.659, 9.601, 5.917], [2.822, 8.99, 1.862], [5.707, 1.2, 5.053], [2.527, 5.537, 5.212]], "Si": [[2.312, 6.385, 9.395], [1.62, 6.795, 4.787], [1.8, 10.276, 2.035]], "Zr": [[0.675, 4.941, 6.913], [1.32, 2.845, 4.505], [9.721, 7.573, 10.075], [4.271, 8.017, 3.236], [5.902, 2.486, 7.958]]}}, "structure_relaxed_by_dft": {"cubic_cell_side_angstrom": 10.691, "positions_angstrom": {"Hf": [[9.757, 3.093, 2.027], [7.816, 10.171, 9.283], [9.449, 0.756, 6.82], [9.515, 8.006, 6.553], [3.915, 4.801, 6.581], [4.372, 4.593, 2.843], [1.965, 1.554, 7.645], [4.795, 4.508, 10.316], [9.384, 0.223, 3.25], [4.242, 1.36, 3.582], [8.991, 3.479, 9.397], [4.504, 10.173, 7.915], [7.07, 8.995, 1.767], [9.542, 7.054, 2.84], [6.266, 7.085, 8.407], [6.936, 1.618, 1.596], [7.033, 2.912, 4.872], [10.641, 0.819, 10.213], [7.611, 5.337, 0.839], [6.764, 6.583, 5.186], [3.664, 8.537, 10.657], [1.726, 10.023, 5.29], [3.564, 1.597, 0.261], [6.441, 10.07, 4.9], [1.454, 5.599, 1.506]], "O": [[8.604, 9.682, 7.447], [3.993, 1.485, 7.799], [6.422, 8.23, 3.767], [10.308, 3.664, 7.967], [8.029, 7.241, 1.323], [2.621, 0.967, 2.11], [1.939, 1.776, 9.695], [7.671, 8.122, 9.494], [0.525, 1.426, 5.967], [1.951, 7.941, 9.694], [9.632, 9.597, 10.092], [2.63, 1.054, 4.818], [3.187, 6.25, 2.27], [9.005, 5.436, 10.075], [3.453, 3.757, 1.02], [0.291, 0.52, 8.252], [5.206, 8.209, 1.367], [10.219, 7.034, 8.193], [5.297, 6.289, 6.745], [0.006, 1.816, 3.354], [2.544, 8.149, 4.665], [8.435, 0.015, 5.053], [7.887, 3.273, 0.732], [5.0, 6.134, 4.068], [7.896, 2.139, 6.533], [2.173, 3.422, 6.687], [4.989, 1.043, 1.677], [0.514, 6.91, 5.926], [0.026, 7.046, 1.083], [5.387, 3.511, 6.102], [0.819, 10.036, 3.341], [6.337, 5.811, 9.886], [3.751, 6.322, 10.114], [6.952, 10.481, 0.41], [3.789, 10.428, 10.035], [4.509, 9.932, 3.868], [5.747, 4.983, 1.452], [8.204, 2.284, 3.281], [9.065, 9.031, 2.568], [0.883, 4.0, 2.469], [1.337, 5.375, 10.181], [2.406, 5.914, 7.801], [1.013, 10.329, 0.674], [8.768, 7.31, 4.716], [6.265, 0.455, 8.326], [0.05, 4.209, 5.214], [5.595, 9.222, 6.48], [7.419, 4.837, 4.79], [9.143, 1.015, 1.372], [10.4, 2.816, 0.114], [7.68, 7.102, 6.961], [4.385, 4.126, 8.395], [7.13, 10.686, 2.921], [5.721, 2.925, 3.128], [9.039, 5.087, 2.342], [4.921, 8.454, 8.995], [2.61, 10.206, 7.097], [0.785, 6.621, 3.375], [8.798, 1.324, 9.096], [7.162, 3.699, 8.712], [5.248, 2.468, 10.19], [3.282, 3.237, 3.849], [10.612, 9.601, 5.922], [2.814, 8.965, 1.871], [5.707, 1.198, 5.062], [2.525, 5.519, 5.163]], "Si": [[2.284, 6.378, 9.348], [1.622, 6.784, 4.757], [1.788, 10.245, 2.044]], "Zr": [[0.649, 4.944, 6.912], [1.326, 2.85, 4.5], [9.709, 7.538, 10.038], [4.265, 7.989, 3.229], [5.868, 2.485, 7.92]]}}, "run_times": ["melt and quench on the learned potential PET-MAD-S 1.6 (with VASP's single points, to correct its pressure), 6 runs (99 to 102 atoms): 3,569 to 8,179 s each on 4 vCPUs (AMD EPYC, Intel Xeon).", "r²SCAN+rVV10 relaxation in VASP, 6 runs (99 to 102 atoms): 350 to 2,167 s each on 16 vCPUs (AMD EPYC).", "r²SCAN response to a field in VASP, 4 runs (99 to 102 atoms): 1,174 to 2,642 s each on 16 vCPUs (AMD EPYC, Intel Xeon).", "r²SCAN+rVV10 force constants in VASP, 4 runs (99 to 102 atoms): 612 to 840 s each on 16 vCPUs (AMD EPYC).", "r²SCAN+rVV10 elastic constants in VASP, 6 runs (99 to 102 atoms): 740 to 1,692 s each on 16 vCPUs (AMD EPYC, Intel Xeon).", "HSE06 levels in VASP, 4 runs (99 to 102 atoms): 264 to 330 s each on 16 vCPUs (AMD EPYC).", "r²SCAN optical spectrum in VASP, 4 runs (99 to 102 atoms): 545 to 858 s each on 16 vCPUs (AMD EPYC, Intel Xeon)."]}